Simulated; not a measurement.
{"formula": "ZrTi2ZnN", "space_group": "P4/mmm", "property": "plasma frequency and Fermi velocity", "method": {"name": "r²SCAN", "program": "The DFT code and BoltzTraP2 26.3.1", "known_error": "In our tests on 28 metals, its plasma frequencies missed the measured ones by 13% in the median and were mostly too high, most of all in the magnets Fe and FeSn, at 1.7 and 2.6 times the measured."}, "notes": ["BoltzTraP2 interpolated the bands from 250 irreducible k-points. The sums over the Fermi surface are at 300 K, without spin–orbit coupling. The plasma frequency is Drude's, unscreened. All electrons are taken to have one mean free path λ, which isn't calculated. Correlations that make electrons heavier are left out.", "These are the figures of the magnetic order that is given, and can change much with that order."], "caution": "The crystal's structure or ground state is in some doubt; see the notes after the results.", "structure": {"cell": {"a": 4.093, "c": 4.47}, "sites": [["Zr", "1a", 0, 0, 0], ["Ti", "2e", 0, 0.5, 0.5], ["Zn", "1c", 0.5, 0.5, 0], ["N", "1b", 0, 0, 0.5]], "relaxed_in": "r²SCAN", "starting_structure": "a calculated one from the Alexandria database"}, "values": {"plasma_frequency_eV": 3.02, "rms_fermi_velocity_1e5_m_per_s": 3.35, "resistivity_times_mean_free_path_1e-16_ohm_m2": 19.6, "lowest_plasma_frequency_eV": 2.95, "highest_plasma_frequency_eV": 3.14, "resistivity_times_mean_free_path_along_best_axis_1e-16_ohm_m2": 19.0, "resistivity_times_mean_free_path_along_worst_axis_1e-16_ohm_m2": 19.9, "spin_polarisation_of_current_percent": -55}, "ground_state": {"method": "r²SCAN", "program": "dft", "energy_above_hull_meV_per_atom": 57, "magnetic_order": "ferromagnetic", "kind_of_order_is_decided_in_this_method": false}, "notes_on_the_results": {"notes": ["The plasma frequency is 2.95 eV in the ab plane and 3.14 along c, with a root mean square of 3.02.", "The resistivity times λ is 19.9 × 10⁻¹⁶ Ω m² in the ab plane and 19.0 along c, with a harmonic mean of 19.6.", "The mean plasma frequency is 1.44 eV for the majority spin and 2.65 eV for the minority spin, which add in squares. In these sums the two spins have 0.23 and 0.24 states per eV and atom, with root-mean-square velocities of 2.29 and 4.12 × 10⁵ m/s. With one relaxation time, the current's spin polarisation is 55%, in favour of the minority spin.", "The remaining notes are on the crystal's structure and ground state.", "The magnetic order is undecided, since the lowest states are too close to rank with confidence. DFT often gives a metal weak moments that the real one lacks, so this one's may not be real."]}, "run_times": {"this_property": ["r²SCAN single point with band energies (5 atoms, 1,152 k-points, bands at 100 k-points, spin-polarised): 21 s on 4 vCPUs (AMD EPYC).", "r²SCAN single point with band energies, 2 runs (5 atoms, 1,152 k-points, spin-polarised): 8 s (bands at 250 k-points) and 11 s (bands at 320 k-points) on 16 vCPUs (AMD EPYC).", "BoltzTraP2, band interpolation and Boltzmann transport, 2 runs (5 atoms): 6 s (6 bands, 100 irreducible k-points) and 7 s (9 bands, 250 irreducible k-points) on 4 vCPUs (AMD EPYC).", "Together these used 7.3 vCPU-minutes."]}}